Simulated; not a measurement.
{"formula": "RbLiF2", "space_group": "C2/c", "property": "band gap under pressure", "method": {"name": "r²SCAN, from cells of slightly less and more volume with the shape and atoms relaxed, at 0 K", "program": "dft", "known_error": "In our tests of r²SCAN on nine mostly stiff crystals without moments, the gap's dE/d ln V was on average 1.0 eV from the measured one and its dE/dP 7 meV per GPa, though a soft crystal's error per GPa can be many times that."}, "notes": ["The remaining notes are on the crystal's structure and ground state.", "The gap of a halide in r²SCAN is typically 25 to 35% too narrow, by our tests."], "values": {"gap_slope_with_pressure_meV_per_GPa": 177, "gap_slope_with_log_volume_eV": -6.23, "least_direct_gap_slope_with_log_volume_eV": -5.84, "hydrostatic_bulk_modulus_GPa": 35.1}, "structure": {"cell": {"a": 5.784, "b": 11.101, "c": 7.797, "beta": 96.1}, "sites": [["Rb", "8f", 0.2322, 0.0909, 0.4319], ["Li", "8f", 0.2429, 0.1982, 0.8608], ["F", "4e", 0, 0.3139, 0.25], ["F", "4e", 0, 0.8862, 0.25], ["F", "8f", 0.2096, 0.3607, 0.9159]], "relaxed_in": "r²SCAN", "starting_structure": "a calculated one from the Materials Project"}, "ground_state": {"method": "r²SCAN", "program": "dft", "energy_above_hull_meV_per_atom": 4, "band_gap_eV": 7.31, "magnetic_order": "none"}, "notes_on_the_results": {"notes": ["With 2% less and more volume (steps of 0.02 in ln V), and the shape and atoms relaxed, the pressure changes by +0.74 and −0.67 GPa, which is a bulk modulus of 35.1 GPa. Each 1% of volume changes a by 0.29%, b by 0.42% and c by 0.28%, and the angles too.", "The r²SCAN gap changes by +126 meV when squeezed and by −123 meV when stretched, so dE/d ln V is −6.23 eV and dE/dP is 177.3 meV per GPa.", "The least direct gap changes by +117 meV when squeezed and by −117 meV when stretched, so its dE/d ln V is −5.84 eV and its dE/dP is 166.1 meV per GPa."]}, "run_times": {"this_property": ["r²SCAN relaxation in a fixed cell, 7 runs (16 atoms, 160 k-points): from 10 s (1 step) to 17 s (4 steps) on 16 vCPUs (AMD EPYC), summing to 94 s.", "r²SCAN single point with band energies, 3 runs (16 atoms, 45 k-points, bands at 64 k-points): 6 to 10 s each on 16 vCPUs (AMD EPYC), summing to 25 s.", "Together these used 32 vCPU-minutes."]}}